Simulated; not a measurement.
{"formula": "Ca3Fe2Mo2O12", "space_group": "P1", "property": "band gap and magnetic moments under pressure", "method": {"name": "r²SCAN+U (U = 2.5 eV on Fe and 2.7 eV on Mo), from cells of slightly less and more volume with the shape and atoms relaxed, at 0 K", "program": "dft", "known_error": "In our tests of r²SCAN on nine mostly stiff crystals without moments, the gap's dE/d ln V was on average 1.0 eV from the measured one and its dE/dP 7 meV per GPa, though a soft crystal's error per GPa can be many times that, and those tests say nothing of a magnet's slopes."}, "notes": ["The remaining notes are on the crystal's structure and ground state.", "In our tests on oxides, the gap in r²SCAN with a U missed measured ones by 0.5 eV on average, and was about as often too wide as too narrow.", "r²SCAN+U can choose the wrong magnetic order, or give one to a crystal that really has none."], "caution": "Some of these results are doubtful; see the notes after them.", "values": {"gap_slope_with_pressure_meV_per_GPa": null, "gap_slope_with_log_volume_eV": null, "least_direct_gap_slope_with_log_volume_eV": null, "log_moment_slope_with_log_volume": 0.07, "hydrostatic_bulk_modulus_GPa": 149}, "structure": {"cell": {"a": 5.351, "b": 5.462, "c": 7.679, "alpha": 89.8, "beta": 89.77, "gamma": 89.8}, "sites": [["Ca", "1a", 0, 0, 0], ["Ca", "1a", 0.0155, 0.0912, 0.4982], ["Ca", "1a", 0.4937, 0.6022, 0.498], ["Fe", "1a", 0.004, 0.5546, 0.2536], ["Fe", "1a", 0.502, 0.0622, 0.7427], ["Mo", "1a", 0.0006, 0.5444, 0.7623], ["Mo", "1a", 0.5115, 0.0613, 0.2349], ["O", "1a", 0.0785, 0.5573, 0.9915], ["O", "1a", 0.2119, 0.8288, 0.7073], ["O", "1a", 0.2216, 0.8461, 0.2855], ["O", "1a", 0.2877, 0.341, 0.6923], ["O", "1a", 0.3052, 0.3264, 0.2998], ["O", "1a", 0.4289, 0.0713, 0.003], ["O", "1a", 0.5842, 0.0267, 0.4927], ["O", "1a", 0.7156, 0.7765, 0.2106], ["O", "1a", 0.7312, 0.7516, 0.7804], ["O", "1a", 0.8055, 0.2444, 0.2138], ["O", "1a", 0.823, 0.2443, 0.7802], ["O", "1a", 0.9215, 0.5286, 0.5011]], "relaxed_in": "r²SCAN+U (U = 2.5 eV on Fe and 2.7 eV on Mo)", "starting_structure": "a calculated one from the Alexandria database"}, "ground_state": {"method": "r²SCAN+U", "program": "dft", "energy_above_hull_meV_per_atom": 101, "band_gap_eV": 2.14, "magnetic_order": "antiferromagnetic"}, "notes_on_the_results": {"notes": ["With 2% less and more volume (steps of 0.02 in ln V), and the shape and atoms relaxed, in the same magnetic order, the pressure changes by +3.13 and −2.84 GPa, which is a bulk modulus of 149 GPa. Each 1% of volume changes a by 0.34%, b by 0.32% and c by 0.34%, and the angles too.", "The r²SCAN+U gap changes by −12 meV when squeezed and by +1 meV when stretched. Those make no single slope. The squeezed side alone gives a dE/d ln V of 0.61 eV and the stretched side 0.03, and neither counts as a result.", "The least direct gap changes by −11 meV when squeezed and by 0 meV when stretched. Those make no single slope. The squeezed side alone gives a dE/d ln V of 0.57 eV and the stretched side 0.00, and neither counts as a result.", "The integral of the spin density's size, which is 0.52 μB per atom, changes by −0.15% when squeezed and by +0.15% when stretched, so d ln m/d ln V is 0.07."]}, "run_times": {"this_property": ["r²SCAN+U relaxation in a fixed cell, 11 runs (38 atoms, 96 k-points, spin-polarised): from 3.1 min (4 steps) to 5.9 min (6 steps) on 16 vCPUs (AMD EPYC), summing to 52 min.", "r²SCAN+U single point with band energies, 3 runs (38 atoms, 96 k-points, bands at 49 k-points, spin-polarised): 1.7 to 2.1 min each on 16 vCPUs (AMD EPYC), summing to 5.7 min.", "Together these used 15 vCPU-hours."]}}